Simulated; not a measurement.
{"formula": "CuN3", "space_group": "I4_1/amd", "property": "relaxed structure and ground state", "method": {"name": "RPBE", "program": "dft", "in_general": "The crystal is relaxed with density functional theory in a plane-wave PAW code, using RPBE, a GGA functional, with spin. DFT starts from a learned potential's guess (PET-MAD or PET-OMat) where that lies near the starting structure, and from the starting structure too where the guess goes far. A few collinear magnetic orders are tried wherever a moment survives, and the relaxation keeps the starting symmetry unless such an order lowers it. All this is at 0 K, for perfectly ordered crystals, without zero-point energy, spin–orbit coupling, a Hubbard U or long-range dispersion forces."}, "structure": {"origin_choice": 2, "cell": {"a": 12.829, "c": 5.82}, "sites": [["Cu", "8c", 0, 0, 0], ["N", "8d", 0, 0, 0.5], ["N", "16h", 0, 0.0281, 0.6929]], "relaxed_in": "RPBE", "starting_structure": "a measured one from the Crystallography Open Database", "before_relaxation": {"space_group": "I4_1/a", "origin_choice": 2, "cell": {"a": 8.653, "c": 5.594}, "sites": [["Cu", "8c", 0, 0, 0], ["N", "8d", 0, 0, 0.5], ["N", "16f", 0.077, 0.077, 0.375]]}}, "values": {"volume_Å3_per_atom": 29.93, "density_g_per_cm3": 1.46, "formation_energy_eV_per_atom": 0.642, "band_gap_eV": 2.52, "least_direct_gap_eV": 2.52, "magnetic_order": "none"}, "measured": ["The calculation began from the structure of COD 2310148 (Wilsdorf, Acta Crystallographica, 1948, doi:10.1107/S0365110X48000314)."], "notes_on_the_results": {"notes": ["Relaxed CuN₃: space group I4_1/amd, 16 atoms in the primitive cell, 29.93 Å³ per atom, 1.46 g/cm³", "The crystal began in space group I4_1/a with 16 atoms in the primitive cell, and ended within 0.03 Å of this higher symmetry.", "Neighbours: Cu has 2 N at 1.82 Å (180° apart). N1 has 2 N at 1.18 Å (180° apart). N2 has 1 N at 1.18 Å and 1 Cu at 1.82 Å (N–N–Cu 151°).", "The strongest bonds, judged by their lengths, form chains, and the shortest contact between those is Cu–N at 4.30 Å.", "DFT ends in this structure both from the starting structure and from a learned potential's guess.", "Formation energy: 0.642 eV per atom, from fcc Cu (space group Fm-3m) and N₂ molecules.", "Magnetism: no moments survive from a start with parallel spins.", "Band gap (RPBE): 2.52 eV, direct, at Γ."]}, "run_times": {"this_calculation": ["The learned potential PET-MAD, first guess at the structure, which DFT may not use (16 atoms): 13 s on 4 vCPUs (Intel Xeon).", "RPBE single point, 2 runs (16 atoms, 45 k-points, spin-polarised): 6 s each on 4 vCPUs (AMD EPYC).", "RPBE relaxation, unconverged (16 atoms, 45 k-points, 30 steps): 83 s on 4 vCPUs (AMD EPYC).", "RPBE relaxation, 4 runs (16 atoms): from 8 s (24 k-points, 2 steps) to 1.9 min (32 k-points, 21 steps) on 4 vCPUs, summing to 3.2 min.", "RPBE relaxation (16 atoms, 81 k-points, 2 steps): 13 s on 16 vCPUs (AMD EPYC).", "RPBE single point with band energies, 2 runs (16 atoms, 24 k-points): 4 s (bands at 3 k-points) and 12 s (bands at 37 k-points) on 4 vCPUs (AMD EPYC).", "Together these used 24 vCPU-minutes."]}}